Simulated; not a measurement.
{"formula": "Y2Ru2Si2C", "space_group": "C2/m", "property": "surface energy and work function", "of": {"face": "(0 0 1)", "termination": "half a plane of C, with Y at 0.91 Å beneath it as cut"}, "method": {"name": "r²SCAN on a slab", "program": "dft", "known_error": "In our r²SCAN tests, work functions were 0.2 eV too low on average and up to 0.7 (37 faces of 16 crystals), and five elements' mean surface energies within 21% of measurement; compounds' are untested."}, "notes": ["The surface stress is rough: in our test on one face of a metal, it went from 0.8 to 1.9 N/m with the mesh and the thickness.", "The cut leaves half of one plane on each side, and a face that ends in a whole plane can have very different values.", "The slab is bare and stoichiometric. A learned potential (PET-OMat) chose its cut and starting positions, from which r²SCAN relaxed it. A reconstruction may have been missed, and no other thickness was tried."], "values": {"surface_energy_J_per_m2": 2.09, "work_function_eV": 3.25, "tensile_surface_stress_averaged_over_directions_N_per_m": 1.5, "outer_atoms_move_out_from_slab_middle_A": {"C": -0.26}}, "structure": {"cell": {"a": 10.899, "b": 4.033, "c": 6.868, "beta": 128.9}, "sites": [["Y", "4i", 0.4371, 0, 0.1711], ["Ru", "4i", 0.2048, 0, 0.3085], ["Si", "4i", 0.1545, 0, 0.6058], ["C", "2a", 0, 0, 0]], "relaxed_in": "r²SCAN", "starting_structure": "a calculated one, made by putting other elements into a structure from the Materials Project or the Crystallography Open Database and relaxing it with the learned potential PET-OMat", "slab": {"atoms": 42, "thickness_A": 16.0, "surface_cell": {"a": 4.03, "b": 10.9, "gamma": 90.0}}}, "ground_state": {"method": "r²SCAN", "program": "dft", "energy_above_hull_meV_per_atom": 0, "magnetic_order": "none"}, "notes_on_the_results": {"notes": ["The cut breaks 18.2 Y–Ru (3.30 Å), 9.1 Y–C (2.63 Å), 9.1 Y–Si (3.09 Å), 4.6 Ru–C (1.88 Å) and 4.6 Y–Y (3.38 Å) bonds per nm², for the two new faces together.", "Another cut of this face gives 2.01 J/m²."]}, "run_times": {"this_property": ["The learned potential PET-OMat, first guess at the structure, which DFT may not use (7 atoms): 11 s on 4 vCPUs (AMD EPYC).", "The learned potential PET-OMat, screening and relaxations of candidate slabs, 3 runs (at most 112 atoms): from 33 s (1 face) to 3.8 min (14 faces) on 16 vCPUs, summing to 5.0 min.", "r²SCAN relaxation in a fixed cell, 5 runs (cell with vacuum): from 55 s (21 atoms, 81 k-points, 6 steps) to 1.8 min (56 atoms, 27 k-points, 6 steps) on 16 vCPUs (Intel Xeon), summing to 6.5 min.", "r²SCAN single point, 10 runs: from 50 s (21 atoms, 196 k-points, cell with vacuum) to 2.5 min (56 atoms, 56 k-points, cell with vacuum) on 16 vCPUs (Intel Xeon), summing to 12 min.", "Together these used 6.2 vCPU-hours.", "These runs were for 5 cuts of its faces together."]}}